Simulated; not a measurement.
{"formula": "Li2Pb3PaS6", "space_group": "C2/m", "property": "Bader charges", "method": {"name": "r²SCAN, with Bader's analysis of the density", "program": "our DFT code", "known_error": "In our tests on over 100 crystals, our DFT code's and VASP's mean charges of an element differed by 0.01 e in the median, and by about 0.3 e at most, in perchlorates, where our DFT code's match a calculation with all the electrons."}, "notes": ["Sites are numbered by element in the order of the structure's list, and are given only where an element's atoms differ by 0.05 e or more.", "A Bader charge is not an oxidation state: in a salt it's usually smaller, and in an alloy it also counts how the atoms share the space.", "Our own script averages the atoms' charges, and gives any maximum of the density on a bond between two like atoms of a non-metal or metalloid to those atoms.", "The values leave out spin–orbit coupling.", "The remaining notes are on the crystal's structure and ground state.", "Few compounds of Pa have been made, so a missing competing phase is likelier than usual.", "A partly filled 5f shell has several states in r²SCAN, and a calculation can end in one that is up to 0.1 eV per atom above the lowest, with another gap and another ranking of the magnetic orders.", "r²SCAN puts the filled 5f levels of protactinium too high and the empty ones too low, so the real gap may be much wider than r²SCAN's.", "The ground state's two gaps alone don't show whether spin–orbit coupling has inverted the bands.", "With spin–orbit coupling a gap in r²SCAN is usually too narrow, unless the bands are inverted, so it needn't be nearer the real one than the gap without.", "r²SCAN can choose the wrong magnetic order, or give one to a crystal that really has none."], "caution": "The crystal's structure or ground state is in some doubt; see the notes after the results.", "values": {"mean_charges_e": {"Li": 0.92, "Pb": 1.07, "Pa": 2.21, "S": -1.21}, "charges_of_unlike_sites_e": {"S1": -1.16, "S2": -1.23}, "mean_basin_volumes_Å3": {"Li": 4.3, "Pb": 24.2, "Pa": 20.3, "S": 31.2}}, "structure": {"cell": {"a": 6.967, "b": 12.176, "c": 7.151, "beta": 108.02}, "sites": [["Li", "4g", 0, 0.1818, 0], ["Pb", "2c", 0, 0, 0.5], ["Pb", "4h", 0, 0.3332, 0.5], ["Pa", "2b", 0, 0.5, 0], ["S", "4i", 0.2617, 0, 0.243], ["S", "8j", 0.2398, 0.3391, 0.221]], "relaxed_in": "r²SCAN", "starting_structure": "a calculated one from the Alexandria database"}, "ground_state": {"method": "r²SCAN", "program": "our DFT code", "energy_above_hull_meV_per_atom": 33, "magnetic_order": "ferromagnetic", "kind_of_order_is_decided_in_this_method": false}, "notes_on_the_results": {"notes": ["The remaining notes are on the crystal's structure and ground state.", "The ground state's moments on protactinium are the spins alone, without the orbital moments that spin–orbit coupling brings. The real moments on protactinium, and their order, may be quite different, or they may vanish.", "The magnetic order is undecided, since the lowest states are too close to rank with confidence.", "The gap depends on the order: in r²SCAN and on the same k-points, another state, with opposed spins and no net moment, has a gap that is 0.05 eV wider."]}, "run_times": {"this_property": ["Our DFT code, r²SCAN single point with Bader charges (12 atoms, 160 k-points, spin-polarised): 55 s on 16 vCPUs (Intel Xeon)."]}}